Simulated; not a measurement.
{"series": "Knocking atoms off bare Mo(110), then modified (added N: 6 in the cell, or 7.2 per nm²), along the normal", "what_changes": "the kicked atoms", "about": "These values are gathered from the members' own records, and the series may have further members that aren't given here. A pair of members is compared in the methods that have both. The methods disagree on it if two put it in opposite orders, each by more than any stated margin, and it's otherwise too close to tell if one is within that margin. Signs are counted likewise. A percentage is null where the mean size is within the margin. Agreement between methods doesn't show that they're right.", "quantities": [{"quantity": "the least kick that takes it off, in eV", "methods_and_checks": ["Molecular dynamics in r²SCAN in VASP, on few k-points, with each threshold found to within 3%. Where surfaces are compared, each has one site, chosen for its few bonds to the host, and beside a foreign atom if any is. It needn't be the easiest site. A group's atoms all get the same velocity, and the threshold for a recoil of just one of them could be quite different. A sample was searched again in other functionals. Three thresholds in r²SCAN were checked against electron-beam damage. A threshold's largest part is the energy to free an atom, which was checked by 24 elements' cohesive energies, without zero-point or spin–orbit terms. In r²SCAN those are a mean of 0.36 eV (6%) off, and the differences between elements 0.51 eV (25%), of which 94% have the right sign. The three thresholds meet the marks that were set beforehand, but those differences miss theirs, of 20%, so a comparison between elemental solids is rough."], "members": [{"member": "MoN from atom 53, with 13 bonds to Mo and N", "note": "Mo leaves. It probably has to squeeze past another atom.", "r²SCAN": 16.0}, {"member": "N from atom 65, with 3 bonds to Mo", "r²SCAN": 6.61}]}, {"quantity": "the frozen removal energy, in eV", "methods_and_checks": ["In VASP, on few k-points. The energy to take the kicked atoms far away with every atom frozen, theirs and the slab's, as single points on the r²SCAN structure. The slab and the free atoms are each neutral, and each the lowest that a few starting spins led to. The other methods start from r²SCAN's electronic states, and only rVV10 has long-range dispersion. Nothing relaxes, so it's more than a desorption energy. It can't be measured."], "members": [{"member": "MoN from atom 53, with 13 bonds to Mo and N", "r²SCAN": 11.72, "r²SCAN+rVV10": 12.21, "PBEsol": 12.94, "RPBE": 10.4}, {"member": "N from atom 65, with 3 bonds to Mo", "r²SCAN": 6.38, "r²SCAN+rVV10": 6.49, "PBEsol": 7.19, "RPBE": 6.2}], "agreement": {"margin": 0.1, "all methods": {"on_each_member's_sign": {"agree": 2, "disagree": 0}, "on_each_pair's_order": {"agree": 1, "disagree": 0}}, "r²SCAN+rVV10 against r²SCAN": {"on_each_member's_sign": {"agree": 2, "disagree": 0}, "on_each_pair's_order": {"agree": 1, "disagree": 0}, "mean_difference": 0.3, "mean_absolute_difference_as_percent_of_the_mean_size": 3.3, "mean_absolute_difference_in_changes_between_members_as_percent_of_their_mean_size": 7.1}, "PBEsol against r²SCAN": {"on_each_member's_sign": {"agree": 2, "disagree": 0}, "on_each_pair's_order": {"agree": 1, "disagree": 0}, "mean_difference": 1.01, "mean_absolute_difference_as_percent_of_the_mean_size": 11.2, "mean_absolute_difference_in_changes_between_members_as_percent_of_their_mean_size": 7.7}, "RPBE against r²SCAN": {"on_each_member's_sign": {"agree": 2, "disagree": 0}, "on_each_pair's_order": {"agree": 1, "disagree": 0}, "mean_difference": -0.75, "mean_absolute_difference_as_percent_of_the_mean_size": 8.3, "mean_absolute_difference_in_changes_between_members_as_percent_of_their_mean_size": 21.3}}}]}